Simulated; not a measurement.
{"fragment": "Al", "formula": "Al", "face": "W(110)", "about": "Part of a network of reactions for the thermal atomic layer deposition of W on itself. The slab was cut from the crystal at rev-vdW-DF2's lattice (a = 3.172 Å), and is 6.7 Å thick, with its lowest 50% of atoms held. In rev-vdW-DF2's tests of this slab with Cl, CO and an adatom, a finer k-mesh than the energies' moved an energy of adsorption by up to 0.04 eV (2.1%), a wider cell (where the site was the same) by 0.010 eV (0.5%), and more held layers by 0.02 eV (0.8%), where the percentages are of those energies' mean size.", "method": "Plane-wave PAW DFT. rev-vdW-DF2 made the structures and vibrations, from starts that learned potentials proposed, and r²SCAN+rVV10, optB88-vdW and RPBE are single points on those structures. optB88-vdW is close kin to rev-vdW-DF2, so their agreement shows little, and RPBE has no dispersion, so it binds large fragments too weakly. A star marks what is adsorbed. Each fragment is alone in its cell on a clean face, where a film that grows is crowded and rough. Energies are electronic, with no zero-point energy unless they say so. The slab is W64, with its lowest 32 atoms held, in a cell of 1.14 nm² by 22.5 Å, with a dipole correction. Its k-mesh is 3×3 for structures and 3×3 for energies, which are extrapolated from a Gaussian smearing of 0.2 eV. Each energy had a search for lower electronic states. rev-vdW-DF2's also tested for a magnet, and the other methods have spin only where it found one. Free molecules and solids were relaxed in rev-vdW-DF2 too, in cells and meshes of their own, and each method has one cutoff for them and the slab. Atoms count as bonded within 1.22 times the sum of their covalent radii plus 0.1 Å, and hollows of different stacking aren't told apart. Wavenumbers are with the slab held still, so by the reduced mass the stretch of a bond to one of its atoms is too low, by up to about half where that atom is much the lighter.", "search": "The learned potential PET-MAD relaxed 32 starts, which were made by docking it at random sites. Another learned potential relaxed 48 more starts. DFT relaxed 1 of the proposed structures.", "known_errors": ["Against 9 binding energies of H, O and small molecules on Ru, Rh and Ir, derived from measurements, the mean absolute error was 0.33 eV (29% of the mean size) in rev-vdW-DF2, 0.49 (43%) in r²SCAN+rVV10, 0.33 (29%) in optB88-vdW and 0.29 (25%) in RPBE. In rev-vdW-DF2, all of them were too strong. RPBE's error is mostly that of NH₃ and two alkanes, which it binds too weakly or not at all. In rev-vdW-DF2, 7 differences between them of over 0.2 eV (0.61 on average) were 25% off, and 100% had the right sign. So rev-vdW-DF2 missed our pass mark (0.2 eV and 25%, with differences under 50% off and 85% right in sign). Trends between faces are barely tested. No measured case had a halogen, a precursor or a large ligand, or was on Mo or a compound.", "A random 75 early fragments were searched again, about three times as hard and from another seed. In rev-vdW-DF2 that found a state over 0.1 eV lower (3% of a mean formation energy) in 6 of them, by at most 0.8 eV. The larger ones among them had had about 50 to 65 starts on PET-MAD, where later ones have 112."], "formation_energy_eV": {"reaction": "Al(solid) → Al*", "rev-vdW-DF2": -0.61, "r²SCAN+rVV10": -0.64, "optB88-vdW": -0.65, "RPBE": -0.45, "range": "0.20 eV, 34% of their mean size (0.04 eV without RPBE)", "signs": "agree"}, "in_rev-vdW-DF2": {"bonded": "Al to 4 W", "bonds_to_the_slab_Å": {"Al1–W(s)": [2.58, 2.58, 2.93, 2.93]}, "bader_charge_e": 0.66, "work_function_eV": {"clean": 5.02, "with_it": 4.79}, "d_band_centre_of_the_bonded_atoms_when_clean_eV": 0.0, "largest_move_of_a_slab_atom_Å": 0.07, "wavenumbers_cm-1": "115 213 287", "structure_Å": "Al1 0.00 0.00 1.97; W(s) -0.95 -1.35 -0.01; W(s) -1.81 1.28 0.06; W(s) 1.81 -1.28 0.06; W(s) 0.95 1.35 -0.01"}, "run_times": ["a search for a fragment's poses with the learned potential PET-MAD (65 atoms): 41 s on 16 vCPUs (AMD EPYC).", "relaxations with a learned potential, and not DFT (65 atoms): 5 s on one shared H100.", "rev-vdW-DF2 relaxation of a slab, 2 runs (64 to 65 atoms): 78 to 137 s each on 16 vCPUs (Intel Xeon).", "rev-vdW-DF2 single point on a slab, with a search for lower electronic states, 3 runs (64 to 65 atoms): 35 to 337 s each on 16 vCPUs (AMD EPYC).", "r²SCAN+rVV10 single point on a slab, with a search for lower electronic states, 2 runs (64 to 65 atoms): 196 to 290 s each on 16 vCPUs (Intel Xeon).", "optB88-vdW single point on a slab, with a search for lower electronic states, 2 runs (64 to 65 atoms): 74 to 75 s each on 16 vCPUs (AMD EPYC, Intel Xeon).", "RPBE single point on a slab, with a search for lower electronic states, 2 runs (64 to 65 atoms): 36 s each on 16 vCPUs (AMD EPYC).", "rev-vdW-DF2 force constants of an adsorbate by finite differences in the DFT code (65 atoms): 95 s on 16 vCPUs (AMD EPYC)."]}